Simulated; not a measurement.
{"material": "amorphous SiO₂/largely crystalline HfO₂ with an oxide layer of 75% Gd and 25% Zr", "family": "dipole layers between amorphous silica and largely crystalline hafnia", "design": {"dopant": "Zr", "codopant": "Gd", "share": 75}, "added_cations_1e14_per_cm2": {"Gd": 5.44, "Zr": 1.81}, "method": "Learned potentials made this structure. NEP89 quenched the two films, and PET-MAD relaxed them, and then, with every mass set to 25 u, melted the middle of the stack at 5000 K, held it at 3200 K for 4.5 ps, cooled it to 1400 K in 9 ps and then to 100 K, and relaxed it. r²SCAN in VASP at 420 eV (PAW, Γ point, dipole correction) then relaxed it for up to 12 steps, towards 0.12 eV/Å. Atoms tagged 0 stayed where the potentials put them, and those tagged 2 moved as one body. A threshold shift is the vacuum step of a blank, which is the same stack with a layer of HfO₂, less this stack's. The learned potential is poor for open 4f shells, so it melted Y in place of Gd, and only the DFT relaxation tells the two apart. There Gd is trivalent, with its 4f electrons held in the core, so their levels are left out of the gap. Our DFT code has no PAW file of Eu, Gd or Yb with 4f in the core, so VASP calculated these cells. The undoped ones are our DFT code's.", "check_against_measurements": "This method missed its check: for six elements, differences between mean shifts were 0.32 V off, where 0.25 was allowed and predicting no change gives 0.44. That supports a large change's direction, and not its size. The other quantities are unchecked. Measured with Gd alone, in other stacks: about −0.35 V from a cap of unknown dose, though +0.11 V without the gate's silicon overlayer (Caraveo-Frescas et al., Applied Physics Letters, 2012). No measured shift was compared for Zr.", "limits": "There is no silicon channel, gate metal or fixed charge, and the layer was put at the interface by hand. The potentials have no explicit long-range electrostatics. PET-MAD's energies favour large dipoles more than r²SCAN's do, so it probably exaggerates differences between layers. The slab's free faces can set its gap. The melt's height is fixed by an assumed volume for each oxide, which the added thickness mostly repeats.", "note": "This is one small glass. Its step scatters from glass to glass by 0.6 to 1.2 V, depending on the layer, so only the mean of many is a prediction. A state's shares are of its weight inside VASP's PAW spheres, and another division would give other shares.", "zero_of_the_shifts": "The blank only adds HfO₂ to HfO₂, which should shift nothing, yet its vacuum step lies 0.26 ± 0.05 V from that of the stack with no layer, for an unknown cause. So the zero of these shifts is unsure by about that much, and those from the blank were mostly more negative than the measured ones. This layer's mean shift is negative from the blank and positive from the stack with no layer, so the calculation doesn't show which way it moves a threshold.", "threshold_shift_of_all_cells_V": {"mean": -0.244, "standard_error": 0.07, "cells": 128, "mean_from_the_stack_with_no_layer": 0.021}, "r2SCAN": {"vacuum_step_hafnia_less_silica_eV": -0.019, "slab_gap_eV": 3.966, "highest_filled_state_shares": {"Si": 0.0, "O": 0.95, "Hf": 0.05, "Gd": 0.0, "Zr": 0.0}, "lowest_empty_state_shares": {"Si": 0.27, "O": 0.45, "Hf": 0.1, "Gd": 0.16, "Zr": 0.02}, "threshold_shift_V": -1.377, "largest_force_left_eV_per_angstrom": 0.147, "dopants": {"Gd": {"effective_coordination_number": 5.23, "oxygen_bond_angstrom": 2.283, "share_of_its_oxygens_on_Si": 0.38, "share_of_its_oxygens_on_Hf": 0.58}, "Zr": {"effective_coordination_number": 5.13, "oxygen_bond_angstrom": 2.084, "share_of_its_oxygens_on_Si": 0.0, "share_of_its_oxygens_on_Hf": 0.7}}, "Si_O_Si_bridges": 43, "oxygens_on_one_Si": 10, "O_O_bonds": 0}, "structure_from_the_learned_potentials": {"cell_angstrom": [10.5, 10.5, 29.0], "elements": "Si O O Si O O O O O O O O O O Si O O O O Si O Si O Si O O O Si O O Si O Si Si O O O O O Si O O Si Si Si Si Si O O O O O O Si Si O O O Si Si Si Si O O O O O O Si Si O O O O Hf O O Hf Hf O O Hf O O O O O Hf Hf O O Hf Hf O O Hf O O O O O Hf O O O Hf Hf Hf O O Hf O O O Hf O O O O O O O O Hf O Hf Hf Hf Hf O O O O O O O O Hf Hf Hf Hf O O O Gd O O O Gd Gd O Gd O O O O O Gd O O O O Gd Zr Zr", "tags": "100111110011010010000000101011011001100100010100000110010011110011111001221221222221111112221121211121212221121212221122112211212111221212221111111111111111111111111", "positions_angstrom": [[5.579, 5.369, 9.894], [6.033, 1.217, 6.277], [3.886, 8.082, 8.593], [3.47, 5.801, 12.142], [1.766, 1.658, 14.8], [2.96, 7.404, 11.832], [0.042, 0.501, 9.535], [6.733, 4.278, 10.351], [4.447, 2.524, 8.004], [1.002, 2.716, 5.241], [4.048, 2.944, 13.585], [8.18, 2.353, 11.575], [8.086, 0.843, 7.963], [1.4, 7.771, 9.65], [3.244, 1.565, 8.534], [6.092, 9.52, 7.81], [2.094, 5.115, 12.627], [9.304, 9.105, 8.012], [6.905, 5.936, 6.006], [1.547, 9.244, 5.844], [5.449, 5.414, 8.256], [9.769, 4.477, 8.473], [0.288, 3.91, 7.373], [2.596, 6.413, 5.967], [6.359, 0.607, 12.043], [10.462, 9.365, 5.565], [8.23, 10.376, 10.354], [6.982, 0.121, 6.98], [7.242, 6.003, 12.725], [4.192, 5.161, 10.788], [2.14, 1.703, 5.855], [9.22, 4.766, 11.556], [7.154, 7.105, 11.58], [4.805, 9.402, 8.78], [7.857, 9.764, 5.911], [8.988, 3.372, 9.335], [4.389, 9.708, 12.966], [8.753, 5.523, 7.783], [1.642, 5.239, 5.369], [4.354, 2.852, 15.155], [5.622, 3.816, 6.105], [9.032, 7.354, 5.948], [8.516, 5.862, 6.219], [7.959, 0.731, 11.738], [4.952, 2.414, 6.453], [1.191, 0.667, 10.691], [9.152, 8.893, 6.377], [4.192, 6.049, 5.948], [2.104, 0.169, 5.303], [2.278, 7.878, 5.262], [9.487, 4.816, 5.358], [2.515, 1.466, 10.028], [1.598, 9.645, 11.338], [5.515, 5.344, 6.62], [2.284, 7.912, 8.345], [5.106, 9.565, 10.351], [2.138, 6.531, 7.522], [2.01, 1.713, 7.491], [9.075, 10.454, 8.967], [1.616, 8.023, 11.204], [9.791, 6.138, 10.84], [8.211, 3.711, 10.739], [3.814, 0.082, 8.371], [1.738, 9.137, 7.448], [0.005, 5.518, 9.533], [5.903, 3.309, 15.447], [6.095, 6.817, 10.374], [2.677, 9.405, 15.417], [5.594, 9.682, 11.884], [0.465, 4.179, 5.783], [3.65, 2.209, 5.506], [8.579, 7.188, 10.744], [7.404, 10.103, 23.693], [2.156, 3.092, 23.71], [7.765, 8.251, 19.655], [2.156, 10.096, 23.698], [4.599, 6.589, 23.759], [1.93, 8.334, 19.357], [6.028, 3.092, 22.219], [9.843, 3.096, 23.756], [7.403, 3.099, 23.686], [0.783, 10.097, 22.227], [9.845, 6.599, 23.75], [9.687, 8.326, 17.317], [8.767, 9.954, 19.333], [6.886, 7.798, 17.847], [4.299, 6.649, 16.413], [5.029, 6.784, 18.312], [7.338, 4.918, 19.599], [2.156, 6.599, 23.709], [4.6, 3.086, 23.754], [0.785, 3.098, 22.236], [0.042, 5.046, 19.373], [1.48, 9.666, 17.756], [10.169, 4.846, 21.941], [2.233, 0.665, 16.467], [2.192, 8.344, 21.747], [1.012, 1.435, 12.099], [6.326, 9.898, 20.094], [0.481, 1.508, 17.698], [7.44, 8.346, 21.742], [0.653, 5.936, 13.83], [10.167, 8.348, 21.935], [0.968, 6.668, 20.091], [2.195, 4.849, 21.754], [8.698, 8.347, 23.324], [3.448, 1.339, 23.332], [7.166, 1.1, 19.5], [4.242, 1.255, 15.603], [7.442, 4.854, 21.738], [1.442, 1.443, 19.445], [4.599, 10.089, 23.757], [0.66, 4.761, 17.485], [9.845, 10.097, 23.75], [8.695, 1.347, 23.321], [7.439, 1.347, 21.735], [8.874, 4.124, 18.54], [6.212, 6.645, 20.103], [10.168, 1.35, 21.937], [4.912, 1.34, 21.935], [8.304, 1.457, 17.874], [8.829, 6.406, 19.698], [4.917, 4.843, 21.944], [3.448, 8.339, 23.332], [6.352, 3.074, 20.057], [0.939, 8.34, 16.078], [8.695, 4.846, 23.324], [9.597, 10.429, 17.466], [6.03, 10.092, 22.224], [0.743, 3.236, 20.075], [8.159, 5.603, 15.941], [4.475, 6.074, 13.387], [2.192, 1.351, 21.747], [4.916, 8.34, 21.941], [3.474, 3.737, 16.229], [7.405, 6.598, 23.703], [7.995, 9.929, 16.119], [0.786, 6.597, 22.232], [6.034, 6.593, 22.229], [3.451, 4.84, 23.337], [2.565, 5.515, 16.825], [3.018, 1.631, 18.329], [8.858, 0.269, 12.952], [1.699, 7.2, 17.584], [6.875, 1.335, 16.173], [0.1, 4.374, 14.79], [1.066, 10.1, 20.15], [6.681, 8.526, 12.196], [6.345, 5.434, 14.543], [3.076, 1.11, 13.206], [5.802, 1.424, 18.058], [10.199, 1.458, 14.098], [6.373, 7.619, 15.006], [8.734, 2.485, 15.442], [10.019, 7.432, 14.802], [3.518, 5.255, 18.542], [3.832, 8.134, 19.122], [4.192, 7.989, 14.577], [0.372, 7.019, 11.817], [0.197, 10.319, 15.653], [2.031, 6.705, 15.022], [6.079, 4.938, 18.086], [4.635, 3.239, 18.345], [8.084, 7.867, 16.037], [9.363, 4.103, 16.423]]}, "structure_after_r2SCAN": {"cell_angstrom": [10.5, 10.5, 29.0], "elements": "Si O O Si O O O O O O O O O O Si O O O O Si O Si O Si O O O Si O O Si O Si Si O O O O O Si O O Si Si Si Si Si O O O O O O Si Si O O O Si Si Si Si O O O O O O Si Si O O O O Hf O O Hf Hf O O Hf O O O O O Hf Hf O O Hf Hf O O Hf O O O O O Hf O O O Hf Hf Hf O O Hf O O O Hf O O O O O O O O Hf O Hf Hf Hf Hf O O O O O O O O Hf Hf Hf Hf O O O Gd O O O Gd Gd O Gd O O O O O Gd O O O O Gd Zr Zr", "tags": "100111110011010010000000101011011001100100010100000110010011110011111001221221222221111112221121211121212221121212221122112211212111221212221111111111111111111111111", "positions_angstrom": [[5.584, 5.361, 9.885], [6.033, 1.217, 6.277], [3.886, 8.082, 8.593], [3.439, 5.755, 12.029], [1.82, 1.672, 14.617], [2.958, 7.401, 11.787], [0.064, 0.509, 9.45], [6.75, 4.282, 10.349], [4.447, 2.524, 8.004], [1.002, 2.716, 5.241], [4.118, 2.916, 13.381], [8.233, 2.379, 11.602], [8.086, 0.843, 7.963], [1.385, 7.808, 9.635], [3.244, 1.565, 8.534], [6.092, 9.52, 7.81], [2.04, 5.071, 12.426], [9.304, 9.105, 8.012], [6.905, 5.936, 6.006], [1.547, 9.244, 5.844], [5.449, 5.414, 8.256], [9.769, 4.477, 8.473], [0.288, 3.91, 7.373], [2.596, 6.413, 5.967], [6.408, 0.638, 12.012], [10.462, 9.365, 5.565], [8.271, 10.405, 10.34], [6.982, 0.121, 6.98], [7.262, 6.001, 12.699], [4.155, 5.13, 10.671], [2.14, 1.703, 5.855], [9.26, 4.791, 11.54], [7.173, 7.095, 11.556], [4.805, 9.402, 8.78], [7.857, 9.764, 5.911], [8.995, 3.376, 9.341], [4.453, 9.703, 12.877], [8.753, 5.523, 7.783], [1.642, 5.239, 5.369], [4.314, 2.808, 14.969], [5.622, 3.816, 6.105], [9.032, 7.354, 5.948], [8.516, 5.862, 6.219], [8.012, 0.748, 11.732], [4.952, 2.414, 6.453], [1.174, 0.691, 10.627], [9.152, 8.893, 6.377], [4.192, 6.049, 5.948], [2.104, 0.169, 5.303], [2.278, 7.878, 5.262], [9.487, 4.816, 5.358], [2.537, 1.476, 10.022], [1.604, 9.684, 11.313], [5.515, 5.344, 6.62], [2.284, 7.912, 8.345], [5.154, 9.595, 10.32], [2.138, 6.531, 7.522], [2.01, 1.713, 7.491], [9.086, 10.46, 8.948], [1.612, 8.054, 11.189], [9.807, 6.162, 10.795], [8.232, 3.731, 10.754], [3.814, 0.082, 8.371], [1.738, 9.137, 7.448], [0.029, 5.522, 9.503], [5.813, 3.275, 15.445], [6.071, 6.812, 10.38], [2.676, 9.375, 15.163], [5.674, 9.701, 11.837], [0.465, 4.179, 5.783], [3.65, 2.209, 5.506], [8.571, 7.171, 10.665], [7.546, 10.044, 23.392], [2.298, 3.033, 23.41], [7.879, 8.206, 19.376], [2.298, 10.038, 23.398], [4.741, 6.53, 23.459], [2.055, 8.287, 19.098], [6.17, 3.033, 21.918], [9.985, 3.037, 23.456], [7.545, 3.04, 23.386], [0.925, 10.038, 21.926], [9.987, 6.54, 23.45], [9.769, 8.299, 17.104], [8.857, 9.925, 19.097], [6.965, 7.77, 17.6], [4.43, 6.49, 16.145], [5.138, 6.737, 18.06], [7.431, 4.87, 19.333], [2.297, 6.54, 23.408], [4.741, 3.028, 23.454], [0.927, 3.04, 21.935], [0.121, 4.995, 19.179], [1.553, 9.616, 17.512], [10.31, 4.788, 21.64], [2.262, 0.623, 16.256], [2.334, 8.286, 21.446], [0.95, 1.513, 11.976], [6.442, 9.826, 19.819], [0.565, 1.461, 17.488], [7.582, 8.288, 21.441], [0.64, 5.857, 13.697], [10.308, 8.289, 21.634], [1.084, 6.616, 19.801], [2.337, 4.79, 21.453], [8.84, 8.288, 23.023], [3.59, 1.281, 23.031], [7.263, 1.03, 19.238], [4.237, 1.2, 15.37], [7.584, 4.796, 21.437], [1.566, 1.391, 19.216], [4.74, 10.03, 23.456], [0.711, 4.784, 17.28], [9.987, 10.038, 23.449], [8.837, 1.288, 23.02], [7.58, 1.289, 21.434], [8.975, 4.034, 18.357], [6.318, 6.595, 19.82], [10.309, 1.291, 21.636], [5.054, 1.281, 21.635], [8.378, 1.419, 17.619], [8.922, 6.354, 19.421], [5.059, 4.784, 21.643], [3.589, 8.28, 23.032], [6.46, 3.026, 19.762], [0.989, 8.314, 15.864], [8.837, 4.788, 23.023], [9.677, 10.4, 17.247], [6.171, 10.034, 21.924], [0.868, 3.178, 19.806], [8.227, 5.613, 15.785], [4.473, 5.982, 13.24], [2.334, 1.293, 21.446], [5.057, 8.282, 21.641], [3.363, 3.68, 15.978], [7.547, 6.539, 23.402], [8.111, 9.894, 15.898], [0.928, 6.539, 21.931], [6.176, 6.534, 21.929], [3.592, 4.781, 23.036], [2.618, 5.479, 16.637], [3.098, 1.558, 18.055], [8.905, 0.242, 12.922], [1.823, 7.198, 17.329], [6.893, 1.23, 15.914], [0.115, 4.251, 14.593], [1.184, 10.04, 19.871], [6.768, 8.555, 12.123], [6.289, 5.413, 14.567], [3.092, 1.071, 13.01], [5.874, 1.289, 17.835], [10.227, 1.608, 13.971], [6.407, 7.658, 14.84], [8.644, 2.551, 15.257], [10.062, 7.385, 14.601], [3.63, 5.228, 18.302], [3.948, 8.114, 18.808], [4.197, 7.947, 14.382], [0.362, 7.057, 11.768], [0.264, 10.32, 15.454], [2.049, 6.622, 14.832], [6.21, 4.919, 17.797], [4.761, 3.177, 18.023], [8.164, 7.857, 15.796], [9.382, 4.093, 16.272]]}, "run_times": ["melt and quench of 2 cells with the learned potential PET-MAD, 64 runs (165 atoms): 2,067 to 12,737 s each on 4 vCPUs (AMD EPYC, Intel Xeon).", "r²SCAN relaxation in VASP, 128 runs (165 atoms): 1,001 to 4,158 s each on 16 vCPUs (AMD EPYC, Intel Xeon).", "HSE06 single point in VASP, 4 runs (165 atoms): 1,374 to 1,859 s each on 16 vCPUs (AMD EPYC, Intel Xeon)."]}